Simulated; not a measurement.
{"formula": "Ti5Te8", "space_group": "C2/m", "property": "relaxed structure and formation energy", "method": {"name": "r²SCAN+rVV10", "program": "dft", "known_error": "On compounds with a large volume per atom in our tests, it missed measured formation enthalpies by 0.06 eV per atom and volumes by 1.7% on average. Its competing phases and elements may have used one too. Put on one zero, their energies agreed within 0.13 meV per atom in nine of ten, but about one magnetic run in fifty ended in another state."}, "notes": ["A learned potential took the relaxation's first steps, and DFT finished it. No distortion of lower symmetry was looked for, except any that an order of spins or orbitals brings, so the crystal may be unstable against one.", "The values with spin–orbit coupling rest on a further run, with no atom moved and the spins started along c. All the others leave it out.", "The hull is built from a list of measured and predicted phases of these elements, in the same method. Most of those were relaxed by a learned potential and then loosely by DFT, which in a few left the potential's cell as it was.", "In our tests the cohesive energies of 22 transition metals missed by 0.4 eV per atom on average, and a compound carries its elements' errors in proportion.", "The states at the Fermi level are averaged over about 0.1 eV.", "A label such as Ti1 counts that element's sites, in the structure's order.", "The formation energy is relative to ω-Ti (lower in r²SCAN+rVV10 than its usual form) and trigonal Te.", "Our list of phases has no other structure of this formula, so none was compared.", "r²SCAN+rVV10 can give a metal moments that are too large, or that the real one lacks, and can choose the wrong order."], "values": {"formation_energy_eV_per_atom": -0.867, "energy_above_hull_meV_per_atom": 0, "cohesive_energy_eV_per_atom": 4.3, "band_gap_eV": 0.0, "states_at_fermi_level_per_eV_per_atom": 0.37, "unenhanced_sommerfeld_coefficient_mJ_per_K2_per_mol_of_atoms": 0.87, "density_g_per_cm3": 6.26, "volume_Å3_per_atom": 25.72, "magnetic_order": "antiferromagnetic", "kind_of_order_is_decided_in_this_method": true, "net_moment_μB_per_formula_unit": 0.0, "formation_energy_with_spin_orbit_eV_per_atom": -0.861, "band_gap_with_spin_orbit_eV": 0.0, "states_at_fermi_level_with_spin_orbit_per_eV_per_atom": 0.37, "dimensions_of_bonding": 3, "is_polar": false, "nearest_neighbours_Å": {"Ti–Te": 2.7}, "neighbours": {"Ti1": "6 Te (4 at 2.77 and 2 at 2.79 Å) and 2 Ti at 3.11 Å [TiTe₆ octahedron]", "Ti2": "6 Te (2 at 2.70, 2 at 2.79 and 2 at 2.89 Å) and 1 Ti at 3.38 Å [TiTe₆ octahedron, angles 79 to 103°]", "Ti3": "6 Te at 2.74 to 2.88 Å and 1 Ti at 3.11 Å [TiTe₆ octahedron, angles 84 to 97°]", "Te1": "4 Ti (1 at 2.79, 1 at 2.81 and 2 at 2.89 Å)", "Te2": "3 Ti (2 at 2.70 and 1 at 2.77 Å)", "Te3": "4 Ti at 2.74 to 2.88 Å"}, "lowest_mixture_of_other_formulas": [{"formula": "Ti2Te3", "space_group": "R-3", "share_of_atoms": 0.769, "formation_energy_eV_per_atom": -0.865, "structure_is_from": "the Materials Project"}, {"formula": "TiTe2", "space_group": "P-3m1", "share_of_atoms": 0.231, "formation_energy_eV_per_atom": -0.83, "structure_is_from": "the Materials Project"}], "energy_above_that_mixture_meV_per_atom": -10}, "structure": {"cell": {"a": 12.683, "b": 7.847, "c": 9.167, "beta": 132.86}, "sites": [["Ti", "2a", 0, 0, 0], ["Ti", "4h", 0, 0.2846, 0.5], ["Ti", "4i", 0.2558, 0, 0.0218], ["Te", "4i", 0.0347, 0, 0.3351], ["Te", "4i", 0.4477, 0, 0.6748], ["Te", "8j", 0.2056, 0.2548, 0.1727]], "relaxed_in": "r²SCAN+rVV10", "before_relaxation": {"source": "a calculated one from the Materials Project", "space_group": "C2/m", "cell": {"a": 12.769, "b": 7.909, "c": 9.251, "beta": 132.91}, "sites": [["Ti", "2a", 0, 0, 0], ["Ti", "4h", 0, 0.2843, 0.5], ["Ti", "4i", 0.2524, 0, 0.0194], ["Te", "4i", 0.0344, 0, 0.335], ["Te", "4i", 0.4513, 0, 0.6767], ["Te", "8j", 0.2065, 0.2543, 0.1721]]}}, "notes_on_the_results": {"notes": ["Through its 6 Te, Ti1 shares faces with 2 Ti, and corners with 12 Ti (Ti–Te–Ti 126 to 128°). Through its 6 Te, Ti2 shares edges with 6 Ti, and corners with 4 Ti (Ti–Te–Ti 126 to 128°). Through its 6 Te, Ti3 shares a face with 1 Ti, edges with 6 Ti, and corners with 2 Ti (Ti–Te–Ti 128°)."]}, "run_times": {"relaxation_and_ground_state": ["The learned potential PET-MAD, first guess at the structure, which DFT may not use (13 atoms): 11 s on 4 vCPUs (AMD EPYC).", "r²SCAN+rVV10 single point (13 atoms, 3×3×3 k-mesh, spin-polarised): 23 s on 4 vCPUs (AMD EPYC).", "r²SCAN+rVV10 single point, 20 runs: from 6 s (13 atoms, 135 k-points, light settings) to 51 s (26 atoms, 128 k-points, spin-polarised) on 16 vCPUs (AMD EPYC), summing to 8.9 min.", "r²SCAN+rVV10 relaxation, 2 runs (spin-polarised): 24 s (13 atoms, 108 k-points, 6 steps) and 1.7 min (26 atoms, 128 k-points, 5 steps) on 16 vCPUs (AMD EPYC).", "r²SCAN+rVV10 single point, 11 runs (spin-polarised, light settings): from 61 s (13 atoms, 135 k-points) to 6.6 min (26 atoms, 80 k-points) on 16 vCPUs (AMD EPYC), summing to 32 min.", "r²SCAN+rVV10 single point with band energies (26 atoms, 128 k-points, bands at 121 k-points, spin-polarised): 2.2 min on 16 vCPUs (AMD EPYC).", "r²SCAN+rVV10 single point with density of states (26 atoms, 36 k-points, 288-point k-mesh for the density of states, spin-polarised): 63 s on 16 vCPUs (AMD EPYC).", "r²SCAN+rVV10+SOC single point with density of states (26 atoms, 36 k-points, 288-point k-mesh for the density of states): 28 min on 16 vCPUs (AMD EPYC).", "Together these used 20 vCPU-hours."]}}